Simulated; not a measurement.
{"formula": "Cr2(PO4)3", "space_group": "P2_1/c", "property": "relaxed structure and formation energy", "method": {"name": "r²SCAN+U (U = 1 eV on Cr)", "program": "dft", "known_error": "On oxides and halides with a U in our tests, it missed measured formation enthalpies by 0.03 eV per atom and volumes by 1% on average. Its competing phases and elements may have used any of our builds. Put on one zero, their energies agreed within 0.13 meV per atom in nine of ten, but about one magnetic run in fifty ended in another state."}, "notes": ["A learned potential took the relaxation's first steps, and DFT finished it. No distortion of lower symmetry was looked for, except any that an order of spins or orbitals brings, so the crystal may be unstable against one.", "The hull is built from a list of measured and predicted phases of these elements, in the same method. Most of those were relaxed by a learned potential and then loosely by DFT, which in a few left the potential's cell as it was.", "The energies of the metals with a U, and of O₂, F₂ and Cl₂, each have a shift that is fitted to measured formation enthalpies.", "The states at the Fermi level are averaged over about 0.1 eV.", "A label such as Cr1 counts that element's sites, in the structure's order.", "The formation energy is relative to Cr's fitted energy, black P (measured enthalpies usually start from red P or else from white P, which lies higher) and O₂'s fitted energy.", "r²SCAN+U can choose the wrong magnetic order, or give one to a crystal that really has none."], "caution": "Some of these results are doubtful; see the notes after them.", "values": {"formation_energy_eV_per_atom": -2.16, "energy_above_hull_meV_per_atom": 77, "band_gap_eV": 0.0, "states_at_fermi_level_per_eV_per_atom": 0.25, "unenhanced_sommerfeld_coefficient_mJ_per_K2_per_mol_of_atoms": 0.6, "density_g_per_cm3": 3.24, "volume_Å3_per_atom": 11.72, "magnetic_order": "ferromagnetic", "kind_of_order_is_decided_in_this_method": true, "net_moment_μB_per_formula_unit": 3.0, "dimensions_of_bonding": 3, "is_polar": false, "nearest_neighbours_Å": {"P–O": 1.51, "Cr–O": 1.83}, "neighbours": {"Cr1 and Cr2": "6 O at 1.83 to 1.93 Å [CrO₆ octahedron, angles 87 to 96°]", "P1, P2 and P3": "4 O at 1.51 to 1.54 Å", "O1, O2, O3, O4, O5, O6, O7, O8, O9, O10, O11 and O12": "1 P at 1.51 to 1.54 Å and 1 Cr at 1.83 to 1.93 Å (P–O–Cr 135 to 161°)"}, "lowest_mixture_of_other_formulas": [{"formula": "Cr2P4O13", "space_group": "P2_1/c", "share_of_atoms": 0.559, "formation_energy_eV_per_atom": -2.445, "structure_is_from": "the Materials Project"}, {"formula": "CrPO4", "space_group": "Imma", "share_of_atoms": 0.353, "formation_energy_eV_per_atom": -2.47, "structure_is_from": "the Materials Project"}, {"formula": "O2", "share_of_atoms": 0.088}], "energy_above_that_mixture_meV_per_atom": 77}, "structure": {"cell": {"a": 8.215, "b": 8.422, "c": 14.043, "beta": 124.93}, "sites": [["Cr", "4e", 0.1326, 0.0289, 0.3873], ["Cr", "4e", 0.3735, 0.031, 0.1189], ["P", "4e", 0.0424, 0.7481, 0.509], ["P", "4e", 0.2438, 0.1154, 0.8517], ["P", "4e", 0.4715, 0.6114, 0.8576], ["O", "4e", 0.0281, 0.6379, 0.9189], ["O", "4e", 0.043, 0.668, 0.1062], ["O", "4e", 0.0508, 0.0233, 0.7749], ["O", "4e", 0.1305, 0.1345, 0.0595], ["O", "4e", 0.2091, 0.2044, 0.3403], ["O", "4e", 0.2414, 0.6631, 0.5651], ["O", "4e", 0.3348, 0.5983, 0.8983], ["O", "4e", 0.3141, 0.0659, 0.5482], ["O", "4e", 0.3386, 0.0657, 0.9781], ["O", "4e", 0.389, 0.0817, 0.8196], ["O", "4e", 0.3938, 0.0031, 0.2551], ["O", "4e", 0.4726, 0.7174, 0.3211]], "relaxed_in": "r²SCAN+U (U = 1 eV on Cr)", "before_relaxation": {"source": "a calculated one from the Alexandria database", "space_group": "P2_1/c", "cell": {"a": 8.413, "b": 8.582, "c": 14.379, "beta": 124.96}, "sites": [["Cr", "4e", 0.1293, 0.0293, 0.3838], ["Cr", "4e", 0.3679, 0.0293, 0.1183], ["P", "4e", 0.0409, 0.7477, 0.5075], ["P", "4e", 0.2468, 0.1143, 0.8533], ["P", "4e", 0.4684, 0.6118, 0.8569], ["O", "4e", 0.0176, 0.6315, 0.9217], ["O", "4e", 0.0299, 0.6792, 0.1023], ["O", "4e", 0.0574, 0.0207, 0.7737], ["O", "4e", 0.1239, 0.1295, 0.0613], ["O", "4e", 0.2106, 0.209, 0.3371], ["O", "4e", 0.2401, 0.6689, 0.5653], ["O", "4e", 0.3206, 0.6065, 0.888], ["O", "4e", 0.3284, 0.06, 0.5442], ["O", "4e", 0.3288, 0.0636, 0.9753], ["O", "4e", 0.3915, 0.0769, 0.8235], ["O", "4e", 0.3996, 0.0037, 0.2578], ["O", "4e", 0.4812, 0.7215, 0.3231]]}}, "notes_on_the_results": {"notes": ["Through its 6 O, each Cr shares corners with 6 P. Through its 4 O, each P shares corners with 4 Cr.", "Another structure of this formula, one from the Materials Project in space group R-3c, lies 4 meV per atom above the crystal, which counts as a tie, and its volume is about 7% larger.", "Occupations of the d shells' natural orbitals, out of 1 for each spin, with U = 1 eV on Cr: Cr1, majority 0.94, 0.82, 0.55, 0.38, 0.35 and minority 0.31, 0.30, 0.18, 0.15, 0.13; Cr2, majority 0.88, 0.83, 0.52, 0.39, 0.35 and minority 0.32, 0.31, 0.20, 0.16 × 2.", "The electrons with a U may settle in several states, and this is the lowest that a search found in this cell.", "The crystal comes out as a metal with its U, which suits insulators: a U favours moments, and an order of charges or orbitals that would open a gap can be missed."]}, "run_times": {"relaxation_and_ground_state": ["The learned potential PET-OMat, first guess at the structure, which DFT may not use (68 atoms): 12 s on 4 vCPUs (AMD EPYC).", "r²SCAN+U single point, 42 runs: from 9 s (68 atoms, 8 k-points, spin-polarised, light settings) to 11 min (136 atoms, 60 k-points, spin-polarised) on 16 vCPUs, summing to 73 min.", "r²SCAN+U search for the lowest filling of the orbitals, 2 runs (68 atoms, 4 k-points, spin-polarised, light settings): 41 s to 3.0 min each on 16 vCPUs.", "r²SCAN+U relaxation, 8 runs (spin-polarised): from 2.3 min (68 atoms, 60 k-points, 13 steps) to 21 min (68 atoms, 60 k-points, 19 steps) on 16 vCPUs, summing to 88 min.", "r²SCAN+U single point with band energies, 2 runs (68 atoms, 120 k-points, spin-polarised): 2.1 min (bands at 5 k-points) and 4.7 min (bands at 120 k-points) on 16 vCPUs (Intel Xeon).", "Together these used 46 vCPU-hours."]}}